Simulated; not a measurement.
{"material": "amorphous SiO₂/largely crystalline HfO₂ with an oxide layer of Mo, at 10.9×10¹⁴ cations/cm²", "family": "thinner and thicker dipole layers between amorphous silica and largely crystalline hafnia", "design": {"dopant": "Mo", "codopant": null, "share": 50, "cations": 12}, "added_cations_1e14_per_cm2": {"Mo": 10.88}, "method": "Learned potentials made this structure. NEP89 quenched the two films, and PET-MAD relaxed them, and then, with every mass set to 25 u, melted the middle of the stack at 5000 K, held it at 3200 K for 4.5 ps, cooled it to 1400 K in 9 ps and then to 100 K, and relaxed it. r²SCAN at 500 eV (PAW, Γ point, dipole correction) then relaxed it for up to 12 steps, towards 0.12 eV/Å. Atoms tagged 0 stayed where the potentials put them, and those tagged 2 moved as one body. The undoped stacks' and crystalline oxides' values were calculated beforehand in the DFT code, with the same PAW files. A threshold shift is the vacuum step of a blank, which is the same stack with a layer of HfO₂, less this stack's. The blank's layer has as many cations as this one. What HSE06 adds to the blank is taken from a blank with eight. No cell was tested for whether bonds still join the silica to the hafnia.", "check_against_measurements": "At this dose the method failed its check. With La, Al and Y, mean shifts from the blank were 0.37 V off, where predicting no shift gives 0.29, though the three came out in the measured order. From the stack with no layer, which wasn't the check's zero, they were 0.20 V off. The measured values were interpolated or scaled from other doses, and the other elements and quantities are unchecked at this one. No measured shift was compared for Mo.", "limits": "There is no silicon channel, gate metal or fixed charge, and the layer was put at the interface by hand. The potentials have no explicit long-range electrostatics. PET-MAD's energies favour large dipoles more than r²SCAN's do, so it probably exaggerates differences between layers. The slab's free faces can set its gap. The melt's height is fixed by an assumed volume for each oxide, which the added thickness mostly repeats.", "note": "This is one small glass. Its step scatters from glass to glass by 0.6 to 1.2 V, depending on the layer, so only the mean of many is a prediction. A state's shares are as the DFT code divides it among the atoms, and another division would give other shares.", "zero_of_the_shifts": "The blank only adds HfO₂ to HfO₂, which should shift nothing, yet its vacuum step lies 0.41 ± 0.05 V from that of the stack with no layer, for an unknown cause. So the zero of these shifts is unsure by about that much, and those from the blank were mostly more negative than the measured ones.", "threshold_shift_of_all_cells_V": {"mean": -0.455, "standard_error": 0.092, "cells": 126, "mean_from_the_stack_with_no_layer": -0.041}, "r2SCAN": {"vacuum_step_hafnia_less_silica_eV": -1.053, "slab_gap_eV": 1.595, "highest_filled_state_shares": {"O": 0.95, "Si": 0.0, "Hf": 0.05, "Mo": 0.0}, "lowest_empty_state_shares": {"O": 0.36, "Si": 0.0, "Hf": 0.01, "Mo": 0.63}, "threshold_shift_V": -0.346, "largest_force_left_eV_per_angstrom": 0.574, "dopants": {"Mo": {"effective_coordination_number": 3.77, "oxygen_bond_angstrom": 1.78, "share_of_its_oxygens_on_Si": 0.05, "share_of_its_oxygens_on_Hf": 0.25}}, "Si_O_Si_bridges": 47, "oxygens_on_one_Si": 2, "O_O_bonds": 0}, "structure_from_the_learned_potentials": {"cell_angstrom": [10.5, 10.5, 33.0], "elements": "O Si O O O Si Si Si Si O O Si O O Si O O Si O O O Si O O O O O Si Si Si O O O O O Si O Si O Si O O O Si Si O O O Si Si O O Si O Si O O O O O O Si O O Si O O O O O O Si Hf O O Hf O Hf O Hf O O Hf O Hf O O O O O Hf Hf Hf O O Hf O O O Hf O Hf O Hf O O O O Hf Hf Hf Hf O Hf O O O Hf O O O O O Hf O Hf O O O O Hf O O O O Hf O O O O O Hf O O O O Mo O Mo O Mo Mo O O Mo O O O Mo O O O Mo Mo O O O O O O O O O O O O O Mo O O O O Mo Mo O O O O O Mo O O", "tags": "000101101000011110101101111000110100010111000001100111101000011001010111222211211122221111112221221122221111221112222112212122111112211121222211111111111111111111111111111111111111111111111111", "positions_angstrom": [[9.705, 2.914, 5.305], [5.353, 4.503, 6.716], [2.316, 9.972, 5.83], [6.062, 3.686, 10.6], [0.91, 6.389, 7.646], [9.14, 6.275, 11.944], [4.798, 9.395, 11.492], [0.956, 6.766, 6.046], [2.596, 7.378, 11.424], [6.154, 0.969, 7.911], [7.594, 1.298, 5.743], [10.492, 2.656, 8.456], [0.578, 3.699, 7.36], [7.618, 8.645, 10.27], [4.788, 2.736, 10.94], [1.75, 7.336, 10.036], [2.075, 10.12, 10.286], [9.18, 1.547, 6.082], [5.26, 10.026, 10.074], [6.654, 5.392, 6.337], [0.903, 3.839, 11.776], [2.078, 9.996, 11.927], [1.204, 1.643, 8.833], [0.816, 0.348, 12.471], [8.02, 7.335, 12.508], [5.195, 1.998, 12.334], [10.46, 6.552, 12.85], [7.882, 5.614, 7.342], [3.874, 9.891, 6.366], [2.011, 6.292, 8.831], [1.827, 8.446, 12.368], [6.51, 6.249, 10.022], [5.508, 2.968, 6.199], [2.604, 5.87, 11.999], [10.183, 0.298, 5.732], [0.75, 9.684, 6.295], [4.953, 0.424, 5.664], [7.816, 7.181, 9.628], [9.308, 1.839, 7.68], [2.231, 4.519, 11.171], [10.047, 0.107, 10.162], [3.46, 3.53, 11.338], [0.666, 5.363, 5.223], [6.073, 1.426, 6.346], [3.725, 6.947, 6.529], [9.153, 5.271, 6.498], [5.13, 4.514, 8.337], [2.078, 4.85, 9.571], [9.873, 3.473, 11.369], [10.303, 4.247, 6.039], [4.221, 5.457, 6.071], [9.871, 3.376, 9.751], [0.917, 0.096, 9.265], [8.724, 9.961, 12.32], [6.319, 4.743, 9.435], [3.804, 10.355, 7.931], [9.417, 2.028, 11.939], [2.442, 7.147, 5.593], [4.506, 8.368, 6.292], [0.769, 9.697, 7.929], [0.193, 8.203, 5.829], [7.64, 8.818, 11.907], [6.149, 9.249, 12.381], [7.91, 7.113, 7.993], [4.909, 0.551, 8.88], [4.11, 7.936, 11.234], [7.689, 4.542, 8.563], [4.395, 1.868, 9.649], [3.37, 6.848, 8.125], [3.648, 10.292, 12.27], [9.186, 6.604, 10.333], [9.848, 0.478, 11.741], [0.832, 6.482, 27.338], [0.824, 2.479, 25.77], [0.832, 5.005, 25.954], [4.33, 1.228, 27.351], [9.506, 3.547, 24.073], [2.555, 10.117, 22.456], [2.581, 5.331, 27.77], [0.84, 2.185, 23.66], [6.097, 1.06, 23.772], [0.892, 0.772, 22.132], [6.079, 3.891, 26.244], [6.082, 0.079, 27.777], [0.828, 1.224, 27.35], [7.828, 10.258, 25.956], [4.276, 0.88, 15.872], [2.49, 3.626, 24.113], [2.703, 8.895, 24.139], [6.189, 3.066, 18.478], [5.84, 4.887, 22.578], [4.323, 2.134, 23.652], [7.83, 6.48, 27.341], [4.326, 7.728, 25.763], [0.83, 10.26, 25.949], [9.649, 4.843, 22.417], [2.578, 2.521, 27.725], [7.825, 2.481, 25.765], [6.285, 6.61, 19.798], [9.814, 9.973, 22.343], [6.082, 7.77, 27.718], [7.829, 1.229, 27.349], [4.331, 10.256, 25.962], [2.58, 3.889, 26.249], [0.8, 5.995, 22.121], [0.026, 5.01, 15.228], [7.91, 0.169, 22.261], [4.983, 0.717, 18.304], [6.08, 9.142, 26.246], [9.579, 9.145, 26.235], [5.979, 10.048, 22.278], [2.473, 4.787, 22.385], [9.66, 0.975, 23.902], [4.33, 6.475, 27.345], [2.574, 7.773, 27.716], [9.572, 2.525, 27.727], [7.826, 7.73, 25.756], [0.784, 7.365, 23.665], [1.983, 0.303, 17.704], [9.581, 5.336, 27.768], [4.329, 5.004, 25.955], [9.03, 7.966, 21.804], [9.58, 7.776, 27.706], [4.273, 7.468, 23.692], [4.326, 2.477, 25.765], [2.578, 9.142, 26.241], [8.674, 2.446, 19.167], [4.215, 3.58, 22.266], [9.521, 8.82, 24.09], [5.948, 6.341, 24.014], [7.789, 7.406, 23.604], [9.581, 0.081, 27.766], [6.08, 5.329, 27.769], [2.582, 1.084, 23.949], [6.05, 8.919, 24.045], [7.931, 1.949, 23.707], [2.575, 0.079, 27.769], [4.321, 6.156, 21.898], [7.829, 5.008, 25.953], [0.832, 7.73, 25.752], [6.077, 2.522, 27.72], [9.578, 3.893, 26.249], [6.158, 3.556, 24.055], [0.996, 8.738, 22.275], [6.352, 1.361, 20.623], [0.462, 2.95, 18.155], [4.885, 7.641, 20.365], [7.662, 1.77, 16.901], [7.835, 3.064, 15.364], [3.659, 7.152, 19.169], [9.462, 1.882, 17.53], [1.123, 9.712, 19.096], [1.944, 5.346, 17.82], [2.37, 4.533, 20.196], [4.931, 3.022, 13.915], [7.709, 5.668, 22.385], [5.227, 4.62, 13.504], [9.555, 6.256, 23.928], [5.11, 2.15, 17.441], [5.388, 9.221, 19.928], [9.958, 0.27, 17.625], [6.283, 4.204, 20.644], [3.034, 10.169, 16.327], [0.359, 6.578, 14.719], [3.671, 8.607, 16.886], [0.795, 3.521, 22.152], [2.292, 1.94, 19.89], [5.795, 2.851, 15.688], [9.098, 5.579, 20.336], [1.139, 8.154, 18.359], [8.482, 8.03, 19.116], [8.238, 2.967, 21.872], [9.647, 2.531, 15.792], [7.798, 4.717, 15.665], [2.42, 9.693, 20.249], [2.002, 6.948, 15.595], [4.31, 5.872, 16.758], [2.917, 6.657, 17.235], [6.658, 8.015, 21.771], [9.707, 7.567, 15.437], [3.512, 3.041, 17.726], [2.045, 9.896, 14.992], [8.116, 7.082, 20.447], [2.094, 3.322, 18.957], [3.287, 2.966, 14.272], [2.604, 6.301, 23.832], [10.213, 9.973, 20.136], [4.156, 8.644, 22.017], [8.907, 4.65, 11.962], [7.24, 2.771, 20.293], [7.426, 2.714, 13.736], [4.277, 0.686, 22.136]]}, "structure_after_r2SCAN": {"cell_angstrom": [10.5, 10.5, 33.0], "elements": "O Si O O O Si Si Si Si O O Si O O Si O O Si O O O Si O O O O O Si Si Si O O O O O Si O Si O Si O O O Si Si O O O Si Si O O Si O Si O O O O O O Si O O Si O O O O O O Si Hf O O Hf O Hf O Hf O O Hf O Hf O O O O O Hf Hf Hf O O Hf O O O Hf O Hf O Hf O O O O Hf Hf Hf Hf O Hf O O O Hf O O O O O Hf O Hf O O O O Hf O O O O Hf O O O O O Hf O O O O Mo O Mo O Mo Mo O O Mo O O O Mo O O O Mo Mo O O O O O O O O O O O O O Mo O O O O Mo Mo O O O O O Mo O O", "tags": "000101101000011110101101111000110100010111000001100111101000011001010111222211211122221111112221221122221111221112222112212122111112211121222211111111111111111111111111111111111111111111111111", "positions_angstrom": [[9.705, 2.914, 5.305], [5.353, 4.503, 6.716], [2.316, 9.972, 5.83], [6.045, 3.718, 10.62], [0.91, 6.389, 7.646], [9.114, 6.247, 11.938], [4.794, 9.381, 11.486], [0.956, 6.766, 6.046], [2.591, 7.364, 11.417], [6.154, 0.969, 7.911], [7.594, 1.298, 5.743], [10.492, 2.656, 8.456], [0.578, 3.699, 7.36], [7.626, 8.647, 10.266], [4.798, 2.737, 10.947], [1.742, 7.331, 10.032], [2.085, 10.127, 10.273], [9.18, 1.547, 6.082], [5.254, 10.02, 10.072], [6.654, 5.392, 6.337], [0.896, 3.836, 11.771], [2.074, 9.979, 11.907], [1.204, 1.643, 8.833], [0.822, 0.328, 12.479], [8.006, 7.325, 12.499], [5.271, 1.908, 12.268], [10.415, 6.479, 12.892], [7.882, 5.614, 7.342], [3.874, 9.891, 6.366], [2.011, 6.292, 8.831], [1.811, 8.435, 12.335], [6.516, 6.254, 10.019], [5.508, 2.968, 6.199], [2.607, 5.858, 11.991], [10.183, 0.298, 5.732], [0.75, 9.684, 6.295], [4.953, 0.424, 5.664], [7.824, 7.183, 9.623], [9.308, 1.839, 7.68], [2.24, 4.502, 11.174], [10.056, 0.097, 10.169], [3.46, 3.497, 11.395], [0.666, 5.363, 5.223], [6.073, 1.426, 6.346], [3.725, 6.947, 6.529], [9.153, 5.271, 6.498], [5.13, 4.514, 8.337], [2.104, 4.847, 9.575], [9.864, 3.459, 11.367], [10.303, 4.247, 6.039], [4.221, 5.457, 6.071], [9.87, 3.368, 9.751], [0.917, 0.096, 9.261], [8.727, 9.949, 12.327], [6.318, 4.748, 9.433], [3.804, 10.355, 7.931], [9.422, 2.013, 11.945], [2.442, 7.147, 5.593], [4.506, 8.368, 6.292], [0.769, 9.697, 7.929], [0.193, 8.203, 5.829], [7.639, 8.812, 11.9], [6.148, 9.239, 12.376], [7.91, 7.113, 7.993], [4.909, 0.551, 8.88], [4.11, 7.92, 11.236], [7.689, 4.542, 8.563], [4.403, 1.874, 9.65], [3.37, 6.848, 8.125], [3.641, 10.267, 12.275], [9.193, 6.607, 10.338], [9.854, 0.466, 11.746], [0.251, 5.199, 27.384], [0.242, 1.196, 25.816], [0.251, 3.722, 26.0], [3.749, -0.055, 27.396], [8.929, 2.286, 24.104], [1.991, 8.894, 22.491], [2.0, 4.048, 27.816], [0.262, 0.933, 23.699], [5.536, -0.19, 23.835], [0.316, -0.45, 22.148], [5.498, 2.608, 26.29], [5.501, -1.204, 27.823], [0.247, -0.058, 27.396], [7.247, 8.975, 26.002], [3.873, -0.05, 15.89], [1.908, 2.356, 24.16], [2.121, 7.634, 24.177], [5.973, 1.885, 18.363], [5.285, 3.66, 22.622], [3.755, 0.899, 23.696], [7.249, 5.198, 27.387], [3.745, 6.445, 25.809], [0.249, 8.977, 25.995], [9.079, 3.602, 22.462], [1.998, 1.238, 27.77], [7.244, 1.198, 25.81], [5.748, 5.436, 19.828], [9.239, 8.74, 22.356], [5.501, 6.488, 27.764], [7.248, -0.054, 27.394], [3.75, 8.973, 26.007], [1.999, 2.606, 26.294], [0.215, 4.764, 22.178], [-0.738, 4.686, 15.003], [7.329, -1.036, 22.243], [4.631, -0.345, 18.279], [5.498, 7.86, 26.292], [8.998, 7.862, 26.28], [5.426, 8.822, 22.344], [1.886, 3.552, 22.453], [9.078, -0.283, 23.925], [3.749, 5.192, 27.391], [1.992, 6.491, 27.761], [8.991, 1.242, 27.772], [7.244, 6.448, 25.802], [0.209, 6.134, 23.703], [1.718, -0.783, 17.835], [9.0, 4.053, 27.814], [3.748, 3.722, 26.001], [8.486, 6.711, 21.822], [8.999, 6.493, 27.751], [3.708, 6.237, 23.745], [3.745, 1.194, 25.811], [1.997, 7.859, 26.286], [8.347, 1.222, 19.287], [3.644, 2.388, 22.338], [8.929, 7.566, 24.111], [5.373, 5.074, 24.069], [7.219, 6.149, 23.662], [9.0, -1.202, 27.812], [5.499, 4.046, 27.815], [2.007, -0.166, 23.982], [5.479, 7.66, 24.092], [7.357, 0.709, 23.741], [1.994, -1.204, 27.815], [3.833, 4.994, 21.906], [7.248, 3.725, 25.999], [0.251, 6.447, 25.798], [5.496, 1.239, 27.765], [8.997, 2.61, 26.295], [5.603, 2.298, 24.078], [0.424, 7.52, 22.321], [5.816, 0.249, 20.578], [0.198, 1.867, 18.415], [4.381, 6.467, 20.462], [7.554, 0.673, 16.827], [7.632, 2.424, 15.682], [3.187, 6.068, 19.184], [9.14, 0.858, 17.687], [0.591, 8.588, 19.101], [1.674, 4.228, 17.831], [1.936, 3.523, 20.294], [4.866, 2.544, 14.014], [7.14, 4.432, 22.409], [5.034, 4.204, 13.978], [8.977, 5.005, 23.973], [4.72, 1.062, 17.369], [4.898, 8.075, 20.094], [9.76, -0.746, 17.694], [5.663, 2.983, 20.633], [2.715, 9.128, 16.444], [0.05, 6.152, 14.779], [3.392, 7.58, 16.955], [0.234, 2.288, 22.187], [2.213, 0.912, 19.993], [5.635, 1.846, 15.678], [8.522, 4.282, 20.374], [0.694, 7.061, 18.323], [7.993, 6.728, 19.132], [7.667, 1.76, 21.886], [9.429, 1.999, 16.195], [7.342, 3.909, 16.38], [1.856, 8.583, 20.297], [1.688, 5.959, 15.68], [4.032, 4.847, 16.799], [2.616, 5.58, 17.294], [6.122, 6.773, 21.835], [9.602, 7.293, 15.566], [3.254, 2.063, 17.777], [1.663, 8.778, 15.168], [7.585, 5.822, 20.476], [1.829, 2.266, 19.076], [3.22, 2.289, 14.264], [2.051, 5.053, 23.858], [9.666, 8.712, 20.139], [3.598, 7.434, 22.079], [8.872, 4.627, 11.923], [6.719, 1.638, 20.272], [7.457, 2.555, 13.987], [3.73, -0.527, 22.186]]}, "run_times": ["melt and quench of 2 cells with the learned potential PET-MAD, 64 runs (192 atoms): 2,609 to 7,186 s each on 4 vCPUs (AMD EPYC, Intel Xeon).", "r²SCAN relaxation, 127 runs (192 atoms): 134 to 1,825 s each on 16 vCPUs (AMD EPYC, Intel Xeon).", "HSE06 single point, 4 runs (192 atoms): 673 to 874 s each on 16 vCPUs (AMD EPYC)."]}